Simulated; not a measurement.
{"formula": "Sc4AsPTe2", "space_group": "P2/m", "property": "orbital make-up of the electronic states", "method": {"name": "r²SCAN, with Löwdin's projections of the states", "program": "our DFT code", "known_error": "In our tests on 61 crystals, our DFT code and VASP agreed within 0.05 eV on a centre and 1 point on a share nine times in ten, but another choice of orbitals often changes a share by 10 to 60% of itself, and typically moves a centre by 0.1 eV, or by 0.3 for an early metal's d and 0.7 for a metal's p."}, "notes": ["Our DFT code projects the states on free atoms' orbitals, made orthogonal by Löwdin's method, and our own script averages over energy, so counts and shares are approximate.", "A shell's centre is the mean energy of the middle 80% of its filled states, over all its element's atoms, and its marks are the means around their 10% and 90% points. Its count includes its share of the bonds, so a formally empty shell has one too.", "Energies are from the Fermi level, and states are counted down to −17 eV. A shell may have gaps between its marks, so its centre is a mean and needn't be a level. Weight in a distant band can pull a mark far out, and the centre too.", "Densities of states are of both spins, and are converged to about 5%, except beside narrow peaks and in dips. Those at the Fermi level are averaged over about 0.1 eV, so beside a steep edge they take in its tail.", "The rest of the states lies in shells that aren't named, such as most elements' outer s, or in no orbital, as between the atoms. Most metals' empty p shells aren't projected on, so their neighbours' counts and shares take in part of that weight.", "The d shell of Sc is wide enough to take in part of the neighbours' states, so its weight in the filled states and at the Fermi level can be too high.", "These states are calculated without spin–orbit coupling, which would split Te 5p."], "structure": {"cell": {"a": 6.835, "b": 3.939, "c": 7.038, "beta": 108.82}, "sites": [["Sc", "2m", 0.2703, 0, 0.7917], ["Sc", "2n", 0.2435, 0.5, 0.2111], ["As", "1a", 0, 0, 0], ["P", "1e", 0.5, 0.5, 0], ["Te", "1f", 0, 0.5, 0.5], ["Te", "1g", 0.5, 0, 0.5]], "relaxed_in": "r²SCAN", "starting_structure": "a calculated one from the Alexandria database"}, "values": {"filled_shells": {"Sc 3d": {"electrons_per_atom": 1.9, "centre_eV": -2.92, "lower_mark_eV": null, "upper_mark_eV": -0.3}, "As 4s": {"electrons_per_atom": 1.6, "centre_eV": -11.53, "lower_mark_eV": -11.9, "upper_mark_eV": -10.7}, "As 4p": {"electrons_per_atom": 4.1, "centre_eV": -3.42, "lower_mark_eV": -5.1, "upper_mark_eV": -2.4}, "P 3p": {"electrons_per_atom": 4.1, "centre_eV": -3.56, "lower_mark_eV": -5.1, "upper_mark_eV": -2.7}, "Te 5s": {"electrons_per_atom": 1.7, "centre_eV": -12.29, "lower_mark_eV": -12.9, "upper_mark_eV": -11.1}, "Te 5p": {"electrons_per_atom": 4.7, "centre_eV": -3.9, "lower_mark_eV": -5.5, "upper_mark_eV": -2.3}}, "states_at_the_fermi_level_per_eV_per_atom": 0.46, "mean_states_per_eV_per_atom_in_ranges_from_the_fermi_level": {"−1.5 to 0 eV": 0.18, "−0.3 to 0 eV": 0.42, "0 to 0.3 eV": 0.47, "0 to 1.5 eV": 0.82}, "shares_at_the_fermi_level_percent": {"Sc 3d": 86, "Te 5p": 4, "As 4p": 2, "P 3p": 1, "the rest": 6}, "states_at_the_fermi_level_per_eV_per_atom_of_its_element": {"Sc 3d": 0.8, "As 4s": 0.004, "As 4p": 0.057, "P 3p": 0.049, "Te 5s": 0.004, "Te 5p": 0.082}}, "ground_state": {"method": "r²SCAN", "program": "our DFT code", "energy_above_hull_meV_per_atom": 38, "magnetic_order": "none"}, "notes_on_the_results": {"notes": ["Part of Sc 3d lies far down, among the s bands, which pull its lower mark down to −7.6 eV, so that isn't given as a value.", "Within 1.5 eV of the Fermi level the density of states, per eV and atom and averaged over about 0.1 eV, is highest (1.83) at the upper end of that range. Within 1.5 eV of the Fermi level it is lowest (0.042) at −1.20 eV."]}, "run_times": {"this_property": ["Our DFT code, r²SCAN single point with density of states (8 atoms, 324 k-points, 1,700-point k-mesh for the density of states): 34 s on 16 vCPUs (AMD EPYC)."]}}